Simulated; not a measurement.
{"formula": "Mg3Au2Bi", "space_group": "P4/mmm", "property": "electric field gradients and quadrupole couplings", "method": {"name": "r²SCAN", "program": "dft", "known_error": "In our tests on 74 crystals, 83 quadrupole couplings of various elements lay typically 10% from the measured ones, and within 25% four times in five, though small ones can be far off."}, "notes": ["The gradients are for atoms at rest. Vzz is the tensor's principal value of largest size. A coupling is the size of eQVzz/h, for the isotope's tabulated quadrupole moment Q (Stone, IAEA, INDC(NDS)-0833, 2021, and for Bi arXiv:2503.19488). A site's number counts its element's sites in the structure's order. The gradients are calculated with harder PAW data than usual, which can change the gradients at elements other than Bi by about a tenth.", "Spin–orbit coupling is left out, which can move the gradients at and beside Au and Bi. In our tests it moved some heavy elements' by next to nothing, and Bi's in Bi₂Se₃ by over half."], "caution": "Some of these results are doubtful; see the notes after them.", "values": {"sites": {"Mg1": {"Vzz_1e21_V_per_m2": 0.36, "asymmetry": 0.0, "isotope": "25Mg", "quadrupole_coupling_size_MHz": 1.71, "highest_NQR_line_MHz": 0.513}, "Mg2": {"Vzz_1e21_V_per_m2": 0.54, "asymmetry": 0.0, "isotope": "25Mg", "quadrupole_coupling_size_MHz": 2.59, "highest_NQR_line_MHz": 0.777}, "Au": {"Vzz_1e21_V_per_m2": null}, "Bi": {"Vzz_1e21_V_per_m2": -28.1, "asymmetry": 0.0, "Vzz_axis": "along c", "isotope": "209Bi", "quadrupole_coupling_size_MHz": 287, "highest_NQR_line_MHz": 47.9}}}, "structure": {"cell": {"a": 3.326, "c": 11.161}, "sites": [["Mg", "1a", 0, 0, 0], ["Mg", "2g", 0, 0, 0.2826], ["Au", "2h", 0.5, 0.5, 0.1432], ["Bi", "1d", 0.5, 0.5, 0.5]], "relaxed_in": "r²SCAN", "starting_structure": "a calculated one from the Alexandria database"}, "ground_state": {"method": "r²SCAN", "program": "dft", "energy_above_hull_meV_per_atom": 62, "magnetic_order": "none"}, "notes_on_the_results": {"notes": ["In 10²¹ V/m², Vzz comes out as +0.19 (asymmetry 0.00) at Au. That isn't given as a value, since it changes much with the k-points.", "At Bi, a coarser mesh of k-points changes the gradient by 8%.", "By Löwdin's projections, Bi's p orbital along the axis of Vzz holds 1.53 electrons, and the two across it 1.17 each on average. These counts move charge from anions to cations, so they compare only between sites with like neighbours, and to about 0.03 electron. In our tests such counts followed large changes of a gradient, but not always those of about 10%.", "At Mg1 and Mg2, a coarser mesh of k-points may change the gradient by up to a quarter, or by 0.04 × 10²¹ V/m² where it is small."]}, "run_times": {"this_property": ["r²SCAN single point with electric field gradients (6 atoms, 3,240 k-points, 800 eV cutoff): 18 s on 16 vCPUs (AMD EPYC).", "r²SCAN single point with electric field gradients (6 atoms, 1,536 k-points, 800 eV cutoff): 46 s on 4 vCPUs (AMD EPYC).", "r²SCAN single point (6 atoms, 726 k-points): 13 s on 4 vCPUs (AMD EPYC).", "Together these used 8.7 vCPU-minutes."]}}